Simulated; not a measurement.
{"material": "amorphous Si₈₂B₁₈ oxynitride with 31% N", "nominal_atomic_percent": {"B": 6.78, "N": 19.32, "O": 43.0, "Si": 30.9}, "how_its_cells_were_made": "The learned potential PET-MAD-S 1.6 cooled 6 melts of about 98 atoms (starting temperature 4200 to 4400 K) at 120 K/ps, with its pressure corrected to DFT's, to 45% of their starting temperature, and then to 300 K in a few ps. VASP, in r²SCAN+rVV10 without spin, then relaxed each glass's atoms and volume at 0 K. Springs kept the hot anions from pairing. So fast a quench leaves more disorder than a real glass has, and the composition may really crystallise or unmix.", "caution": "Some of these results are doubtful; see the notes after them.", "cell": "Number 1 of 6. One cell's values scatter about the glass's.", "atoms_in_the_cell": {"B": 7, "N": 19, "O": 42, "Si": 30}, "structure": {"method": "A learned potential's quench, last relaxed in r²SCAN+rVV10 by our DFT code.", "cubic_cell_side_angstrom": 10.898, "positions_angstrom": {"B": [[8.07, 0.09, 5.93], [10.11, 10.52, 3.26], [2.5, 7.23, 3.53], [5.64, 5.8, 7.4], [4.88, 7.98, 7.31], [10.2, 8.28, 8.97], [0.03, 6.41, 3.66]], "N": [[2.01, 9.37, 8.14], [10.15, 1.07, 3.49], [3.8, 8.15, 9.94], [5.65, 2.69, 5.93], [8.11, 5.54, 1.12], [10.29, 8.29, 10.26], [9.72, 3.71, 1.28], [0.61, 10.12, 3.02], [7.59, 0.99, 4.85], [0.15, 10.84, 8.23], [0.26, 2.67, 7.33], [9.41, 0.63, 6.24], [4.23, 3.73, 2.04], [1.0, 7.27, 3.82], [4.66, 2.82, 8.96], [5.69, 6.97, 8.2], [2.32, 1.7, 2.89], [5.31, 1.41, 0.66], [9.92, 5.56, 3.35]], "O": [[9.57, 3.15, 5.24], [7.75, 3.36, 10.32], [0.28, 1.38, 1.13], [10.32, 8.33, 7.65], [5.22, 10.84, 5.34], [6.61, 9.03, 4.03], [6.27, 10.13, 10.17], [4.13, 0.3, 9.5], [7.45, 9.86, 6.34], [10.0, 5.29, 5.95], [4.26, 5.44, 9.96], [3.46, 7.41, 7.35], [2.87, 8.54, 3.82], [4.59, 4.87, 7.44], [5.03, 9.36, 7.82], [7.08, 3.25, 7.88], [2.96, 2.37, 0.16], [6.16, 7.11, 10.88], [0.81, 9.38, 5.63], [3.16, 6.15, 3.1], [1.88, 8.1, 0.9], [0.32, 3.08, 10.0], [5.32, 8.08, 5.95], [5.68, 6.07, 2.27], [7.57, 4.45, 4.46], [7.66, 7.91, 1.99], [0.06, 6.25, 0.91], [1.53, 6.94, 9.43], [2.03, 10.3, 10.6], [4.95, 4.8, 4.4], [1.41, 3.82, 1.44], [9.27, 4.29, 8.17], [6.84, 10.41, 1.82], [4.29, 9.74, 1.12], [6.97, 3.18, 1.9], [2.08, 1.44, 8.83], [2.31, 4.1, 8.57], [9.03, 1.7, 8.74], [9.04, 9.69, 3.23], [6.12, 0.82, 7.96], [6.54, 5.47, 6.43], [5.46, 1.72, 3.38]], "Si": [[5.49, 2.51, 1.98], [0.58, 9.48, 7.23], [3.9, 4.35, 8.81], [8.32, 3.14, 8.86], [0.72, 7.41, 10.82], [5.91, 1.34, 4.86], [5.44, 10.5, 8.81], [10.13, 1.19, 7.65], [1.3, 2.85, 8.73], [9.75, 5.41, 1.55], [2.67, 7.89, 8.66], [6.13, 4.3, 5.37], [5.01, 6.93, 9.77], [4.22, 1.76, 10.25], [9.13, 4.71, 4.65], [0.88, 0.96, 2.64], [0.23, 2.95, 0.72], [5.66, 10.61, 0.73], [7.53, 9.31, 2.77], [9.21, 1.53, 4.78], [8.04, 3.83, 0.92], [1.29, 9.03, 4.1], [5.74, 2.38, 7.66], [6.06, 9.43, 5.49], [2.73, 2.86, 1.76], [3.05, 9.1, 0.26], [6.86, 6.67, 1.35], [4.5, 5.19, 2.91], [1.68, 10.77, 9.08], [10.13, 3.92, 6.86]]}}, "density": {"method": "The volume that VASP's r²SCAN+rVV10 gave after the learned potential's quench.", "known_error": "It was 4% from the measured density (root mean square) in 45 oxide glasses and dense films.", "g_per_cm3": 2.38}, "thermal_conductivity": {"method": "Calculated by the harmonic theory of Allen and Feldman, in r²SCAN+rVV10 without spin, by our plane-wave PAW DFT code. That relaxed the cell's atoms again at its volume, to 0.003 eV/Å, and found its force constants by perturbation theory, at 500 eV and Γ. They were interpolated to 4×4×4 wavevectors, with the long-ranged forces of the Born charges. A mode's diffusivity sums its couplings to the others by the heat flux, and we gave that sum's delta function a Gaussian's standard deviation of 1.8 meV, which is four spacings of the lower half of the modes. The modes have Bose–Einstein statistics, and the structure is frozen at every temperature. Anharmonicity, the long free paths of sound waves, any electrons' heat and a film's interfaces are left out.", "known_error": "It usually reads low, and it failed its check on films. For about 55 bulk oxide glasses at room temperature, it gave a median 0.8 of the measured value, and 0.65 to 1.1 for eight in ten. About a quarter of those were measured as diffusivities, which we multiplied by our own heat capacities. For 19 oxide and nitride films the median was 0.8 too, but that range was 0.5 to 1.6, and it predicted the changes between one laboratory's films no better than assuming none. In–Zn and In–Ga–Zn oxides read 0.45 to 0.75, and no oxide of Hf or Zr could be checked. Other temperatures are nearly unchecked, and the cold values can be much lower still, as Si₃N₄'s was at 100 K.", "at_300_k_w_per_m_k": 0.948, "along_x_y_and_z_at_300_k_w_per_m_k": [0.947, 0.943, 0.955], "by_temperature_w_per_m_k": {"100 K": 0.414, "150 K": 0.61, "200 K": 0.755, "250 K": 0.864, "300 K": 0.948, "400 K": 1.06, "500 K": 1.14, "600 K": 1.19}}, "dielectric_response": {"method": "Perturbation theory in r²SCAN+rVV10 by our DFT code, on a shifted 2×2×2 mesh, with the ions' part from the harmonic modes at Γ. One soft mode can dominate that part in a cell.", "known_error": "These weren't themselves checked against measurements. In 356 oxide cells both constants were a median 2% above those of a method in VASP, whose static constant erred by about 25% against measured oxides. That one was 1.6 to 1.8 times too high for five of nine films with much La or Zr, and only 0.4 to 0.6 of the four highest measured constants, those of Nb₂O₅, SrTa₂O₆, LaLuO₃ and a bismuth borate.", "electronic_dielectric_constant": 2.61, "static_dielectric_constant": 4.81, "mean_born_charges_e": {"B": 1.96, "N": -1.99, "O": -1.71, "Si": 3.2}}, "notes_on_the_results": {"caution": ["In this cell, as last relaxed in r²SCAN+rVV10 by our DFT code, boron has only two neighbours within 2 Å at 2 of 7 sites. The learned potential's fast quench often leaves such atoms, which a real glass needn't have. In r²SCAN+rVV10, cells with them typically have a harmonic mode at 1,800 to 2,100 cm⁻¹, which cells without them lack."]}, "run_times": ["r²SCAN+rVV10 relaxation, perturbation theory with a field and Allen–Feldman sums in our DFT code (98 atoms): 318 s on 16 vCPUs (AMD EPYC)."]}